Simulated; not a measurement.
{"formula": "Sr4As2Te", "space_group": "Fd-3m", "property": "band gap", "method": {"name": "HSE06, without phonons or spin–orbit coupling, but for the values that name the coupling", "program": "dft", "known_error": "In our tests on 150 semiconductors to which it gave 1 to 4 eV, HSE06 missed the measured gap by 0.3 eV on average, and was up to about 1 eV too narrow in ionic ones."}, "notes": ["The change that spin–orbit coupling makes to the gap is from HSE06 made self-consistent with it.", "In our tests on 16 gaps under 4 eV, HSE06 with the coupling was 0.2 eV narrower than measured on average, and it can be 1 eV narrower in an ionic crystal."], "values": {"band_gap_eV": 1.87, "gap_type": "direct", "valence_top_at": "Γ", "conduction_bottom_at": "Γ", "least_direct_gap_eV": 1.87, "band_gap_with_spin_orbit_eV": 1.82, "least_direct_gap_with_spin_orbit_eV": 1.82}, "structure": {"origin_choice": 2, "cell": {"a": 13.2}, "sites": [["Sr", "32e", 0.2333, 0.2333, 0.2333], ["As", "16c", 0, 0, 0], ["Te", "8b", 0.375, 0.375, 0.375]], "relaxed_in": "r²SCAN+rVV10", "starting_structure": "a calculated one from the Alexandria database"}, "ground_state": {"method": "r²SCAN+rVV10", "program": "dft", "energy_above_hull_meV_per_atom": 102, "band_gap_eV": 1.5, "band_gap_with_spin_orbit_eV": 1.46, "magnetic_order": "none"}, "notes_on_the_results": {"notes": ["The valence bands are as high at L, to within 0.01 eV.", "The remaining notes are on the crystal's structure and ground state.", "The crystal's relaxation began in space group I4_1/amd with 14 atoms in the primitive cell, and ended within 0.03 Å of the higher symmetry of space group Fd-3m."]}, "run_times": {"this_property": ["HSE06 single point with band energies (14 atoms, 16 k-points, bands at 2 k-points): 31 s on 16 vCPUs (AMD EPYC).", "HSE06 single point (14 atoms, 2×2×2 k-mesh): 15 s on 16 vCPUs (AMD EPYC).", "HSE06+SOC single point (14 atoms, 2×2×2 k-mesh): 53 s on 16 vCPUs (AMD EPYC).", "Together these used 26 vCPU-minutes."]}}